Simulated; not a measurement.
{"formula": "Sr2Al2GeO7", "space_group": "P2_1", "property": "second-order optical susceptibility", "method": {"name": "r²SCAN perturbation theory to third order, for the electrons at low frequency with the ions held", "program": "The DFT code, with our own scripts for the figures over directions", "known_error": "In our tests on 17 crystals with gaps over 1.5 eV in r²SCAN, a main entry was typically 15% from the one measured with infrared light and at worst 3 times it, in NaNO₂, and small entries were far rougher."}, "notes": ["The response has local fields but no excitons, and keeps r²SCAN's own gap, which is about 4.4 eV on its k-mesh, though a mesh can miss the band edges.", "d is half of χ⁽²⁾, in Voigt's notation with x, y and z along a, b and c. Symmetry, and Kleinman's at low frequency, gives the entries that aren't listed, and all change sign in the inverted crystal.", "A powder's d is Kurtz and Perry's root mean square over orientations, which ignores phase matching. The largest d is a size, without its sign.", "Miller's ratio is the powder's d over the cube of the mean linear susceptibility.", "The remaining notes are on the crystal's structure and ground state.", "The gap in r²SCAN is typically 20 to 30% too narrow, by our tests."], "structure": {"cell": {"a": 5.337, "b": 7.921, "c": 7.93, "beta": 90.72}, "sites": [["Sr", "2a", 0.0058, 0, 0.3988], ["Sr", "2a", 0.0176, 0.3219, 0.0749], ["Al", "2a", 0.4681, 0.5225, 0.8949], ["Al", "2a", 0.4991, 0.6673, 0.25], ["Ge", "2a", 0.4644, 0.8097, 0.6082], ["O", "2a", 0.2101, 0.0236, 0.111], ["O", "2a", 0.2135, 0.3069, 0.3924], ["O", "2a", 0.3114, 0.7452, 0.4184], ["O", "2a", 0.3182, 0.335, 0.8236], ["O", "2a", 0.3187, 0.0051, 0.6519], ["O", "2a", 0.3237, 0.5744, 0.0874], ["O", "2a", 0.3295, 0.6747, 0.7572]], "relaxed_in": "r²SCAN", "starting_structure": "a guess, made by putting other elements into another crystal's structure, and relaxing or resizing it with learned potentials"}, "values": {"powder_d_pm_per_V": 0.29, "largest_d_with_pump_and_harmonic_polarised_alike_pm_per_V": 0.39, "light_polarised_for_that_d": "at θ = 74° from z and φ = 55° from x", "d_pm_per_V": {"d22": 0.35, "d14": 0.24, "d23": -0.23, "d16": 0.13}, "refractive_indices_for_light_polarised": {"at θ = 1° from z and φ = 0° from x": 1.699, "along b": 1.7, "at θ = 89° from z and φ = 180° from x": 1.702}, "miller_ratio_pm_per_V": 0.042}, "ground_state": {"method": "r²SCAN", "program": "dft", "energy_above_hull_meV_per_atom": 0, "magnetic_order": "none"}, "run_times": {"this_property": ["r²SCAN DFPT Raman tensors and χ⁽²⁾ with their ground state (24 atoms, 12 k-points, 36-point k-mesh for the density and further k-points of its own for the field's response): 76 s on 16 vCPUs (AMD EPYC)."]}}